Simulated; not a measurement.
{"material": "amorphous Al₆₅Hf₁₉Ti₁₆ oxide", "nominal_atomic_percent": {"Al": 24.3, "Hf": 7.1, "O": 62.62, "Ti": 5.98}, "how_its_cells_were_made": "The learned potential PET-MAD-S 1.6 cooled 6 melts of about 99 atoms (starting temperature 3000 to 3600 K) at 65 to 79 K/ps, with its pressure corrected to DFT's, to 45% of their starting temperature, and then to 300 K in a few ps. VASP, in r²SCAN+rVV10 without spin, then relaxed each glass's atoms and volume at 0 K. Springs kept the hot anions from pairing. So fast a quench leaves more disorder than a real glass has, and the composition may really crystallise or unmix.", "cell": "Number 1 of 6. One cell's values scatter about the glass's.", "atoms_in_the_cell": {"Al": 24, "Hf": 7, "O": 62, "Ti": 6}, "structure": {"method": "A learned potential's quench, last relaxed in r²SCAN+rVV10 by our DFT code.", "cubic_cell_side_angstrom": 10.217, "positions_angstrom": {"Al": [[1.59, 9.37, 2.58], [4.23, 3.17, 1.32], [10.02, 1.41, 5.88], [5.1, 7.43, 6.77], [5.56, 6.42, 0.84], [6.64, 4.8, 7.25], [4.27, 9.27, 0.94], [9.24, 5.41, 1.06], [8.37, 6.33, 5.53], [9.9, 2.91, 8.92], [9.5, 5.57, 8.47], [5.44, 0.97, 9.97], [2.79, 9.09, 5.43], [7.39, 3.52, 0.12], [8.63, 3.24, 4.26], [0.07, 8.3, 6.75], [8.05, 8.04, 2.13], [3.09, 9.13, 8.36], [7.04, 5.47, 3.04], [9.37, 1.12, 2.81], [5.82, 3.33, 4.65], [8.4, 0.42, 0.2], [0.96, 3.82, 2.66], [6.3, 1.38, 2.5]], "Hf": [[1.37, 3.9, 6.04], [7.26, 1.94, 7.75], [3.82, 5.79, 4.69], [7.93, 9.55, 4.95], [0.66, 6.75, 3.54], [0.06, 8.33, 9.8], [2.54, 6.39, 0.93]], "O": [[9.73, 9.8, 5.96], [9.96, 7.09, 5.4], [4.69, 2.32, 2.88], [7.97, 1.04, 1.79], [4.72, 2.13, 5.38], [1.82, 8.66, 6.91], [10.18, 0.1, 10.21], [6.81, 3.38, 6.2], [2.1, 0.43, 8.85], [3.18, 3.86, 4.78], [8.12, 5.02, 4.37], [7.04, 2.77, 3.55], [4.41, 4.99, 1.08], [3.83, 10.12, 6.87], [5.97, 2.54, 0.73], [2.64, 2.94, 7.41], [4.21, 7.55, 1.06], [8.34, 2.1, 9.68], [1.51, 1.87, 5.19], [9.66, 2.99, 2.76], [8.87, 1.3, 4.49], [0.87, 4.84, 4.14], [8.82, 9.23, 3.19], [9.72, 3.28, 5.63], [5.56, 0.12, 1.38], [0.76, 0.67, 2.36], [0.42, 6.9, 7.94], [8.27, 8.79, 0.54], [1.02, 7.89, 1.68], [5.28, 1.78, 8.32], [2.74, 6.31, 3.09], [7.02, 0.15, 9.24], [6.84, 0.57, 6.35], [5.36, 5.72, 6.49], [4.13, 7.82, 5.31], [9.35, 6.61, 10.01], [1.62, 8.56, 4.14], [4.42, 9.71, 9.46], [8.16, 5.77, 7.22], [6.37, 8.44, 7.31], [0.36, 4.26, 7.85], [6.43, 6.97, 9.63], [9.06, 6.59, 2.49], [5.51, 4.96, 3.89], [7.53, 4.74, 1.46], [3.87, 7.51, 8.0], [2.42, 5.75, 6.29], [6.55, 7.02, 2.24], [9.38, 1.76, 7.55], [3.45, 0.2, 4.34], [6.77, 3.88, 8.7], [2.47, 5.42, 9.41], [3.55, 2.02, 0.03], [2.43, 2.91, 2.36], [2.08, 7.97, 9.58], [9.08, 4.32, 9.8], [0.79, 5.22, 1.57], [0.88, 2.59, 10.19], [7.36, 7.64, 5.02], [6.22, 0.11, 3.98], [2.79, 9.95, 1.48], [9.0, 8.62, 8.18]], "Ti": [[2.29, 6.5, 8.02], [1.65, 1.11, 0.44], [3.42, 1.68, 8.26], [7.21, 8.44, 8.86], [5.13, 0.42, 5.5], [3.11, 2.09, 4.05]]}}, "density": {"method": "The volume that VASP's r²SCAN+rVV10 gave after the learned potential's quench.", "known_error": "It was 4% from the measured density (root mean square) in 45 oxide glasses and dense films.", "g_per_cm3": 4.94}, "thermal_conductivity": {"method": "Calculated by the harmonic theory of Allen and Feldman, in r²SCAN+rVV10 without spin, by our plane-wave PAW DFT code. That relaxed the cell's atoms again at its volume, to 0.003 eV/Å, and found its force constants by perturbation theory, at 500 eV and Γ. They were interpolated to 4×4×4 wavevectors, with the long-ranged forces of the Born charges. A mode's diffusivity sums its couplings to the others by the heat flux, and we gave that sum's delta function a Gaussian's standard deviation of 1.4 meV, which is four spacings of the lower half of the modes. The modes have Bose–Einstein statistics, and the structure is frozen at every temperature. Anharmonicity, the long free paths of sound waves, any electrons' heat and a film's interfaces are left out.", "known_error": "It usually reads low, and it failed its check on films. For about 55 bulk oxide glasses at room temperature, it gave a median 0.8 of the measured value, and 0.65 to 1.1 for eight in ten. About a quarter of those were measured as diffusivities, which we multiplied by our own heat capacities. For 19 oxide and nitride films the median was 0.8 too, but that range was 0.5 to 1.6, and it predicted the changes between one laboratory's films no better than assuming none. In–Zn and In–Ga–Zn oxides read 0.45 to 0.75, and no oxide of Hf or Zr could be checked. Other temperatures are nearly unchecked, and the cold values can be much lower still, as Si₃N₄'s was at 100 K.", "cautions": ["Some of these results are doubtful; see the notes after them."], "at_300_k_w_per_m_k": 1.19, "along_x_y_and_z_at_300_k_w_per_m_k": [1.18, 1.2, 1.2], "by_temperature_w_per_m_k": {"100 K": 0.443, "150 K": 0.706, "200 K": 0.917, "250 K": 1.08, "300 K": 1.19, "400 K": 1.35, "500 K": 1.43, "600 K": 1.49}, "notes_on_the_results": {"cautions": ["In this cell, some interpolated modes away from Γ are imaginary, and are left out.", "In this cell, halving or doubling the Gaussian changes the value at 100 K by 13%."]}}, "dielectric_response": {"method": "Perturbation theory in r²SCAN+rVV10 by our DFT code, on a shifted 2×2×2 mesh, with the ions' part from the harmonic modes at Γ. One soft mode can dominate that part in a cell.", "known_error": "These weren't themselves checked against measurements. In 356 oxide cells both constants were a median 2% above those of a method in VASP, whose static constant erred by about 25% against measured oxides. That one was 1.6 to 1.8 times too high for five of nine films with much La or Zr, and only 0.4 to 0.6 of the four highest measured constants, those of Nb₂O₅, SrTa₂O₆, LaLuO₃ and a bismuth borate.", "electronic_dielectric_constant": 3.68, "static_dielectric_constant": 15.7, "mean_born_charges_e": {"Al": 2.96, "Hf": 4.87, "O": -2.12, "Ti": 4.4}}, "run_times": ["r²SCAN+rVV10 relaxation, perturbation theory with a field and Allen–Feldman sums in our DFT code (99 atoms): 491 s on 16 vCPUs (AMD EPYC)."]}